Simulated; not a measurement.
{"formula": "ScRuIrGa", "space_group": "Pmmm", "property": "relaxed structure and formation energy", "method": {"name": "r²SCAN", "program": "our DFT code", "known_error": "On alloys and other crystals with few anions or none in our tests, it missed measured formation enthalpies by 0.05 eV per atom and volumes by 1.5% on average. Its competing phases and elements may have used any of our builds. Put on one zero, their energies agreed within 0.13 meV per atom in nine of ten, but about one magnetic run in fifty ended in another state."}, "notes": ["A learned potential took the relaxation's first steps, and DFT finished it. No distortion of lower symmetry was looked for, except any that an order of spins or orbitals brings, so the crystal may be unstable against one.", "The values with spin–orbit coupling rest on a further run, with no atom moved. All the others leave it out. In our tests on six compounds, our DFT code and VASP differed by 0.01 eV per atom on average in the coupling's effect on the formation energy.", "The hull is built from a list of measured and predicted phases of these elements, in the same method. Most of those were relaxed by a learned potential and then loosely by DFT, which in a few left the potential's cell as it was.", "In our tests the cohesive energies of 22 transition metals missed by 0.4 eV per atom on average, and a compound carries its elements' errors in proportion.", "The states at the Fermi level are averaged over about 0.1 eV.", "The formation energy is relative to hcp Sc (ferromagnetic in r²SCAN, unlike the real metal; the moments lower that metal by about 40 meV per Sc atom), hcp Ru, fcc Ir and α-Ga.", "Our list of phases has no other structure of this formula, so none was compared."], "values": {"formation_energy_eV_per_atom": -0.717, "energy_above_hull_meV_per_atom": 15, "cohesive_energy_eV_per_atom": 5.79, "band_gap_eV": 0.0, "states_at_fermi_level_per_eV_per_atom": 0.38, "unenhanced_sommerfeld_coefficient_mJ_per_K2_per_mol_of_atoms": 0.89, "density_g_per_cm3": 11.41, "volume_Å3_per_atom": 14.85, "magnetic_order": "none", "formation_energy_with_spin_orbit_eV_per_atom": -0.704, "band_gap_with_spin_orbit_eV": 0.0, "states_at_fermi_level_with_spin_orbit_per_eV_per_atom": 0.39, "dimensions_of_bonding": 3, "is_polar": false, "nearest_neighbours_Å": {"Ir–Ga": 2.67, "Sc–Ru": 2.67}, "neighbours": {"Sc": "4 Ru at 2.67 Å, 4 Ir at 2.69 Å, 4 Ga at 3.06 Å and 2 Sc at 3.18 Å", "Ru": "4 Sc at 2.67 Å, 4 Ga at 2.69 Å, 4 Ir at 3.06 Å and 2 Ru at 3.18 Å", "Ir": "4 Ga at 2.67 Å, 4 Sc at 2.69 Å and 4 Ru at 3.06 Å", "Ga": "4 Ir at 2.67 Å, 4 Ru at 2.69 Å and 4 Sc at 3.06 Å"}, "shortest_distances_of_other_pairs_Å": {"Ir–Ir": 3.18, "Ga–Ga": 3.18}, "lowest_mixture_of_other_formulas": [{"formula": "ScRu6Ga5", "space_group": "Immm", "share_of_atoms": 0.5, "formation_energy_eV_per_atom": -0.425, "structure_is_by_analogy": true}, {"formula": "ScIr", "space_group": "Pm-3m", "share_of_atoms": 0.333, "formation_energy_eV_per_atom": -1.122, "structure_is_from": "the Materials Project"}, {"formula": "ScIr2Ga", "space_group": "Fm-3m", "share_of_atoms": 0.167, "formation_energy_eV_per_atom": -0.872, "structure_is_from": "the Materials Project"}], "energy_above_that_mixture_meV_per_atom": 15}, "structure": {"cell": {"a": 3.178, "b": 4.302, "c": 4.344}, "sites": [["Sc", "1a", 0, 0, 0], ["Ru", "1f", 0.5, 0.5, 0], ["Ir", "1d", 0.5, 0, 0.5], ["Ga", "1g", 0, 0.5, 0.5]], "relaxed_in": "r²SCAN", "before_relaxation": {"source": "a calculated one from the Alexandria database", "space_group": "Pmmm", "cell": {"a": 3.205, "b": 4.343, "c": 4.374}, "sites": [["Sc", "1a", 0, 0, 0], ["Ru", "1f", 0.5, 0.5, 0], ["Ir", "1d", 0.5, 0, 0.5], ["Ga", "1g", 0, 0.5, 0.5]]}}, "notes_on_the_results": {"notes": ["No lower state came from starting with parallel or opposed spins."]}, "run_times": {"relaxation_and_ground_state": ["The learned potential PET-MAD, first guess at the structure, which DFT may not use (4 atoms): 10 s on 4 vCPUs (AMD EPYC).", "Our DFT code, r²SCAN single point, 10 runs: from 6 s (4 atoms, 504 k-points, light settings) to 17 s (8 atoms, 252 k-points, spin-polarised, light settings) on 4 vCPUs (AMD EPYC), summing to 99 s.", "Our DFT code, r²SCAN relaxation (4 atoms, 576 k-points, 5 steps): 10 s on 4 vCPUs (AMD EPYC).", "Our DFT code, r²SCAN relaxation (4 atoms, 3,388 k-points, 5 steps): 15 s on 16 vCPUs (AMD EPYC).", "Our DFT code, r²SCAN single point with band energies (4 atoms, 756 k-points, bands at 558 k-points): 12 s on 4 vCPUs (AMD EPYC).", "Our DFT code, r²SCAN single point with density of states (4 atoms, 2,662 k-points): 25 s on 4 vCPUs (AMD EPYC).", "Our DFT code, r²SCAN+SOC single point with density of states (4 atoms, 2,662 k-points): 22 s on 16 vCPUs (AMD EPYC).", "Together these used 20 vCPU-minutes."]}}